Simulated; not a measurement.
{"property": "core-level binding energies and their shifts (XPS)", "surface": "bare monoclinic HfO₂(001)", "species": "SiHMe3 (trimethylsilane), after a reaction on the surface. It is split into C3H9Si (bonded to the surface's Hf and O) and H (bonded to the surface's Hf). Within the adsorbate 1 Si–H bond opened. Within the slab 1 Hf–O bond opened and 1 Hf–O bond formed.", "structure_from": "r²SCAN+rVV10 in our DFT code relaxed it, after a search with a learned potential. That search was for the whole adsorbate and met this product on the way, so other products may lie lower, and the barrier to it wasn't calculated. In that functional it lies at -2.36 eV from the clean slab and the free adsorbate.", "series": ["Core levels of the products of the adsorption of trimethylsilyl compounds, Me3SiX, on bare monoclinic HfO₂(001), changing the group X", "Core levels of the products of the adsorption of the methylsilanes on bare monoclinic HfO₂(001), changing the number of methyl groups", "Core levels of the products of the adsorption of SiHMe3 on monoclinic HfO₂(001), changing how the surface is ended"], "slab": "The slab was cut from the bulk crystal, with 4 trilayers, of which the lowest is held. Its back is bare and relaxed. Here its cell has 64 O, 32 Hf, Si, 10 H and 3 C in all, on 1.06 nm², which makes 0.95 of the added species per nm². The clean face is metastable, as a rearranged form of a slab of 96 atoms lies about 0.4 eV lower in r²SCAN+rVV10.", "definition": "A binding energy is the energy that takes one electron out of that atom's core shell, with the other electrons relaxed and the nuclei held, as in the main line of an X-ray photoelectron spectrum (XPS). It counts from the clean face's vacuum level, with the substrate's own lines held where they are on the clean face, as spectra are aligned in practice. A measured spectrum counts from the sample's Fermi level, and so lies several eV lower, so it's the distances between the lines here, the substrate's included, that compare with one. A shift is this line less the other, so that a positive one is a higher binding energy. Its initial-state part is the change in the depth of the shell's Kohn–Sham level without a hole, and its final-state part is the rest, which is negative where the hole is better screened. Satellites, multiplets and vibrations are left out.", "method": "Plane-wave PAW DFT in VASP 6.6.1, in r²SCAN, HSE06 and PBEsol, all on that one structure, with a cutoff of 450 eV, real-space projectors, Gaussian smearing of 0.05 eV, the Γ point, and the Coulomb kernel cut off across the vacuum. The PAW files are O, Hf_sv_GW, Si_GW, H and C. Each energy is the difference of two self-consistent total energies, with and without the hole (ΔSCF). The hole is spherical and has no spin, and the rest of the core is frozen. The runs have no spin. The electron leaves the slab. Our own classical correction turns the thin slab, with a hole in every cell, into a thick solid with one hole. It treats the hole as a charge in a layered dielectric (after Komsa and Pasquarello, Phys. Rev. Lett. 110, 095505, 2013), whose permittivity is the slab's own answer to a field in r²SCAN. With a hole the bands' fillings are held, with few or no empty bands, so VASP's warnings of too few bands and of their order are expected. The energy is minimised until a step gains under 3 meV, or for at most 16 steps (twice, if those still gain over 30), in PBEsol from the ground state's orbitals, and then in each other functional from the last one's. That aims at the state which grows out of the ground state, though where the hole pulls an empty level down, electrons can drift into it. Charges are Bader's, from critic2, and count the hole's own. They're only a rough guide to a shift, since a hole makes its atom's basin swell, and the border between two atoms of one element moves easily. So a species' gain of Bader electrons overstates what the hole draws from the slab, most of all where its atom is bonded to the surface. A bond here is a distance within about 0.4 Å of the sum of two covalent radii. For H that is 0.3 Å, so a line's fragment may be named without an H that bridges to the surface.", "scale": "The calculation gives only differences, so each functional is made to match one measured line of each element, which no shift depends on: Si 2p3/2 at 107.1 eV in SiH4 gas (our estimate from the 107.3 eV that Ozaki et al., 2016 give for Si 2p, which we take for the doublet's centre); C 1s at 290.84 eV in CH4 gas (as given by Wang and Chong, 2025); O 1s at 539.9 eV in H2O gas (as given by Ozaki et al., 2016); Hf 4f7/2 at 14.2 eV from the Fermi level in hafnium (as given by the X-Ray Data Booklet), with HSE06 made to match r²SCAN on HfCl4 gas instead. ", "known_errors": "Our lab check was on OH, water and small molecules on oxides, half of them on TiO₂. r²SCAN missed 14 measured shifts between two lines of one element in one sample by 0.30 eV on average, or 11% of their mean size (HSE06 by 0.31 eV and PBEsol by 0.29 eV), and by 1.1 at most, and had the right sign in 14 of the 14 of 0.2 eV or more. It missed 4 distances between lines of unlike elements by 0.34 eV on average, or 0.16% (HSE06 by 0.26 eV and PBEsol by 0.53 eV), and by 0.5 at most. That met our own marks. It had no case like this one, with such a species on this sort of substrate, so these values' errors may be larger. A transition metal's own line in a compound is less sure: r²SCAN missed 6 measured shifts of Ti, Cr, Fe and Co between gases by 0.45 eV on average, or 18% (HSE06 by 0.30 eV). The scale of Hf is set in a metallic crystal, and carries over to other materials less well. On such scales r²SCAN's binding energies of gases were off from measurements by -0.1 to +0.1 eV for Sn, -1.2 to -0.3 eV for Ti, -1.1 to -0.3 eV for Cr, +0.3 to +0.4 eV for Fe and +0.2 to +0.9 eV for Co (at most 0.3%), and no other element was tested. A distance between such a line and another element's has that error too, and shifts between like compounds should be surer. On the molecules by which we chose the PAW files, r²SCAN's shifts differed on average from those of all-electron PySCF, whose whole core relaxes, by 0.18 eV for Si (7%; 6 molecules; 0.11 eV in the final-state part alone), 0.05 eV for C (1%; 10 molecules; 0.03 eV in the final-state part alone), 0.03 eV for O (2%; 8 molecules; 0.05 eV in the final-state part alone) and 0.04 eV for Hf (2%; 3 molecules; 0.25 eV in the final-state part alone). In tests on a few insulators and semiconductors, a line moved by 0.03 eV on average and 0.16 at most with the holes twice as far apart, at the same coverage (21 holes, in PBEsol); by 0.03 eV on average and 0.10 at most with a thicker slab (9 holes, in PBEsol); by 0.01 eV on average and 0.08 at most with a finer k-mesh (15 holes, in PBEsol); by 0.03 eV on average and 0.13 at most with a cutoff of 600 eV and exact projectors (9 holes, in r²SCAN). Between our thin slabs of one compound, the distance of the substrate's own lines from each other varies by up to about 0.4 eV (0.7 in SrTiO₃). No shift of a surface species from a free molecule was checked against measurements, and such a one also has the error of the face's vacuum level. The lines are for this coverage, and include the field of the species in the other cells. In three PBEsol tests outside metals, a quarter of the coverage moved a line by 0.14 to 0.37 eV, or 14 to 27% of the species' change to the vacuum level. A line also depends on its structure: bonds 0.02 Å shorter moved one molecule's Hf 4f by 0.22 eV.", "substrate": {"about": "Its own lines are of a hole on one atom near the clean slab's middle, which is only 5 Å under its outermost atoms, moved by their initial-state shifts to the mean of that element's atoms there.", "binding_energy_eV": {"Hf 4f7/2": {"r²SCAN": 22.11, "HSE06": 22.1, "PBEsol": 21.76}, "O 1s": {"r²SCAN": 536.05, "HSE06": 536.04, "PBEsol": 536.18}}, "standard_deviation_of_those_atoms'_levels_in_r²SCAN_eV": {"Hf": 0.02, "O": 0.19}, "electronic_permittivity_in_the_slab's_middle_in_r²SCAN": 4.2, "change_of_the_vacuum_level_from_the_clean_face's_in_r²SCAN_eV": -0.6}, "lines": [{"line": "Si 2p3/2", "atom": "Si1", "which_is": "Si in C3H9Si, bonded to 3 C, and to O of the surface", "atoms_like_it_with_itself": 1, "bond_lengths_ang": {"C": [1.85, 1.86, 1.88], "surface O": [1.68]}, "height_over_the_clean_face's_outermost_heavy_atom_ang": 1.6, "binding_energy_eV": {"r²SCAN": 106.56, "HSE06": 106.6, "PBEsol": 106.5}, "shifts": [{"from": "free SiHMe3's Si bonded to H and 3 C", "eV": {"r²SCAN": 0.59, "HSE06": 0.61, "PBEsol": 0.51}, "initial-state_part_in_r²SCAN_eV": 1.68, "final-state_part_in_r²SCAN_eV": -1.09}], "in_r²SCAN": {"bader_charge_without_and_with_the_hole_e": [2.89, 2.2], "species'_gain_of_bader_electrons_with_the_hole": 0.26, "correction_for_the_hole's_images_already_included_eV": 3.37}}, {"line": "C 1s", "atom": "C2", "which_is": "C in C3H9Si, bonded to 3 H and Si", "atoms_like_it_with_itself": 2, "bond_lengths_ang": {"H": [1.09, 1.09, 1.1], "Si": [1.86]}, "height_over_the_clean_face's_outermost_heavy_atom_ang": 2.2, "binding_energy_eV": {"r²SCAN": 289.64, "HSE06": 289.68, "PBEsol": 289.66}, "shifts": [{"from": "free SiHMe3's C bonded to 3 H and Si", "eV": {"r²SCAN": -0.28, "HSE06": -0.26, "PBEsol": -0.32}, "initial-state_part_in_r²SCAN_eV": 0.81, "final-state_part_in_r²SCAN_eV": -1.09}], "in_r²SCAN": {"bader_charge_without_and_with_the_hole_e": [-0.69, -1.4], "species'_gain_of_bader_electrons_with_the_hole": 0.11, "correction_for_the_hole's_images_already_included_eV": 3.45}}, {"line": "C 1s", "atom": "C3", "which_is": "C in C3H9Si, bonded to 3 H and Si", "atoms_like_it_with_itself": 1, "bond_lengths_ang": {"H": [1.09, 1.09, 1.11], "Si": [1.88]}, "height_over_the_clean_face's_outermost_heavy_atom_ang": 1.6, "binding_energy_eV": {"r²SCAN": 289.94, "HSE06": 290.01, "PBEsol": 289.94}, "shifts": [{"from": "free SiHMe3's C bonded to 3 H and Si", "eV": {"r²SCAN": 0.02, "HSE06": 0.07, "PBEsol": -0.05}, "initial-state_part_in_r²SCAN_eV": 1.48, "final-state_part_in_r²SCAN_eV": -1.46}], "in_r²SCAN": {"bader_charge_without_and_with_the_hole_e": [-0.83, -1.41], "species'_gain_of_bader_electrons_with_the_hole": 0.16, "correction_for_the_hole's_images_already_included_eV": 3.31}}, {"line": "O 1s", "atom": "O4", "which_is": "surface O bonded to 2 Hf, and to Si of the species", "atoms_like_it_with_itself": 1, "bond_lengths_ang": {"Hf": [2.07, 2.28], "species Si": [1.68]}, "height_over_the_clean_face's_outermost_heavy_atom_ang": 0.1, "binding_energy_eV": {"r²SCAN": 536.98, "HSE06": 536.96, "PBEsol": 537.02}, "shifts": [{"from": "the substrate's own line", "eV": {"r²SCAN": 0.93, "HSE06": 0.91, "PBEsol": 0.84}, "initial-state_part_in_r²SCAN_eV": 0.39, "final-state_part_in_r²SCAN_eV": 0.54}], "in_r²SCAN": {"bader_charge_without_and_with_the_hole_e": [-1.5, -0.88], "correction_for_the_hole's_images_already_included_eV": 3.13}}, {"line": "Hf 4f7/2", "atom": "Hf5", "which_is": "surface Hf bonded to 4 O and 2 H", "atoms_like_it_with_itself": 1, "bond_lengths_ang": {"O": [1.91, 2.0, 2.1, 2.11], "H": [1.98, 2.35]}, "height_over_the_clean_face's_outermost_heavy_atom_ang": -0.8, "binding_energy_eV": {"r²SCAN": 22.09, "HSE06": 22.09, "PBEsol": 21.75}, "shifts": [{"from": "the substrate's own line", "eV": {"r²SCAN": -0.02, "HSE06": -0.01, "PBEsol": 0.0}, "initial-state_part_in_r²SCAN_eV": -0.12, "final-state_part_in_r²SCAN_eV": 0.1}], "in_r²SCAN": {"bader_charge_without_and_with_the_hole_e": [2.48, 2.56], "correction_for_the_hole's_images_already_included_eV": 2.96}}, {"line": "Hf 4f7/2", "atom": "Hf6", "which_is": "surface Hf bonded to 6 O", "atoms_like_it_with_itself": 1, "bond_lengths_ang": {"O": [2.04, 2.04, 2.04, 2.11, 2.24, 2.28]}, "height_over_the_clean_face's_outermost_heavy_atom_ang": -0.9, "binding_energy_eV": {"r²SCAN": 22.07, "HSE06": 22.06, "PBEsol": 21.72}, "shifts": [{"from": "the substrate's own line", "eV": {"r²SCAN": -0.05, "HSE06": -0.04, "PBEsol": -0.03}, "initial-state_part_in_r²SCAN_eV": -0.18, "final-state_part_in_r²SCAN_eV": 0.13}], "in_r²SCAN": {"bader_charge_without_and_with_the_hole_e": [2.63, 2.77], "correction_for_the_hole's_images_already_included_eV": 2.95}}, {"line": "Hf 4f7/2", "atom": "Hf7", "which_is": "surface Hf bonded to 6 O and H", "atoms_like_it_with_itself": 1, "bond_lengths_ang": {"O": [2.01, 2.07, 2.08, 2.16, 2.21, 2.65], "H": [2.11]}, "height_over_the_clean_face's_outermost_heavy_atom_ang": -1.0, "binding_energy_eV": {"r²SCAN": 21.86, "HSE06": 21.84, "PBEsol": 21.52}, "shifts": [{"from": "the substrate's own line", "eV": {"r²SCAN": -0.25, "HSE06": -0.26, "PBEsol": -0.24}, "initial-state_part_in_r²SCAN_eV": -0.32, "final-state_part_in_r²SCAN_eV": 0.07}], "in_r²SCAN": {"bader_charge_without_and_with_the_hole_e": [2.58, 2.68], "correction_for_the_hole's_images_already_included_eV": 2.94}}], "agreement_of_the_functionals": {"shifts_whose_sign_they_agree_on": 4, "shifts_whose_sign_they_disagree_on": 0, "other_shifts_within_0.1_eV_of_zero_in_one_or_more": 3, "their_mean_span": "0.06 eV, or 21% of the shifts' mean size"}, "clean_face's_top_atoms'_binding_energies_in_r²SCAN_eV": ["O bonded to 2 Hf, 0.3 Å deep: 535.15", "Hf bonded to 5 O, 0.9 Å deep: 22.14", "Hf bonded to 6 O, 1.1 Å deep: 21.97", "O bonded to 3 Hf, 1.7 Å deep: 536.33", "O bonded to 4 Hf, 2.0 Å deep: 536.36", "O bonded to 4 Hf, 2.6 Å deep: 536.13"], "structure": {"about": "In Å, with z along the outward normal. The atoms with lines are numbered, and the rest of the species and the slab's nearest atoms follow.", "cell_ang": [[10.179, 0.0, 0.0], [0.0, 10.368, 0.0], [0.0, 0.0, 24.0]], "atoms": ["Si1 0.00 0.00 0.00", "C2 -0.64 -1.66 0.55", "C3 -1.47 1.16 -0.06", "O4 0.57 -0.16 -1.57", "Hf5 -3.10 1.36 -2.48", "Hf6 -7.97 1.11 -2.50", "Hf7 -5.00 -1.33 -2.68", "C 1.38 0.63 1.07", "H 2.27 0.00 0.95", "H 1.09 0.61 2.12", "H 1.64 1.66 0.80", "H 0.13 -2.43 0.53", "H -1.48 -1.98 -0.07", "H -1.03 -1.58 1.57", "H -2.35 0.57 -0.39", "H -1.77 1.53 0.92", "H -1.27 2.04 -0.67", "O -4.17 2.64 -1.55", "H -3.80 -0.15 -1.41", "O -1.55 2.42 -3.17", "O -6.39 -0.06 -1.97", "O -6.67 2.49 -3.26", "O -9.06 2.60 -1.62", "Hf 0.40 -1.75 -2.89", "O -3.99 -2.82 -1.65", "O -6.45 -2.69 -3.32", "O -3.96 2.23 -4.19", "O -8.44 -0.42 -3.88", "O -3.47 -0.27 -3.77", "O -5.76 -0.67 -4.64", "O -9.00 2.12 -4.22", "O 1.30 -3.06 -1.68", "O -3.70 -3.02 -4.26", "Hf -10.24 3.75 -2.74", "O -1.41 -2.58 -3.12", "O -0.69 -0.64 -4.51", "Hf -5.22 3.79 -2.78", "O -11.43 5.10 -1.90", "Hf -2.35 3.27 -5.08", "Hf -7.48 3.25 -5.08", "Hf -2.72 -3.98 -2.56"]}, "run_times": ["the ground state of a slab in VASP, in PBEsol and then r²SCAN and then HSE06, with its answer to a field (110 atoms): 1,872 s on 16 vCPUs (Intel Xeon).", "a core hole of a slab in VASP, in PBEsol and then r²SCAN and then HSE06, 7 runs (110 atoms): 959 to 1,638 s each on 16 vCPUs (AMD EPYC, Intel Xeon)."]}